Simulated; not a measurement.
{"series": "Core levels of the products of the adsorption of Br2 on bare silicides and aluminides", "what_changes": "the compound", "about": "These values are gathered from the members' own records, and the series may have further members that aren't given here. A pair of members is compared in the methods that have both. The methods disagree on it if two put it in opposite orders, each by more than any stated margin, and it's otherwise too close to tell if one is within that margin. Signs are counted likewise. A percentage is null where the mean size is within the margin. Agreement between methods doesn't show that they're right.", "quantities": [{"quantity": "Br 3d5/2 binding energy from the Fermi level, in eV", "methods_and_checks": ["Plane-wave PAW DFT in VASP 6.6.1, as the difference of total energies with and without a core hole, corrected on a surface for the hole's periodic images. Each functional takes the same structure, which r²SCAN+rVV10 in our DFT code relaxed, mostly from a learned potential's proposal. Each element's binding energies are tied to one measured line, so the functionals' agreement on their size shows little, and it's their changes between members that test them. The runs have a frozen core, and on our test molecules r²SCAN's 2p shifts of Al, Si, P and S were on average 6 to 7% larger than all-electron PySCF's, by up to 0.6 eV, and some metals' were off by as large a share or more. A small shift whose initial- and final-state parts nearly cancel can be off by a larger one. A member with unlike atoms of an element gives the sort that its note names. Unless the quantity names an element, that atom can be of another element from one member to the next, as the one that binds comes first. Outside metals each face has its own zero, its vacuum level, so a change of binding energy between faces includes that of their potentials, and spectra wouldn't show it as it stands. Members can differ in their site and coverage, and their own records have the known errors."], "members": [{"member": "bare C54-TiSi₂(001)", "note": "3d5/2 of Br, bonded to Ti of the surface; its sort is unchecked against measurements", "r²SCAN": 68.44, "RPBE": 68.51, "PBEsol": 68.52}, {"member": "bare CoSi₂(111), ending in a Si–Co–Si trilayer", "note": "3d5/2 of Br, bonded to Si and Co of the surface; its sort is unchecked against measurements", "r²SCAN": 68.94, "RPBE": 69.02, "PBEsol": 69.03}, {"member": "bare NiSi(010), in the setting Pnma, whose b is the shortest axis", "note": "3d5/2 of Br, bonded to Si of the surface; its sort is unchecked against measurements", "r²SCAN": 68.8, "RPBE": 68.85, "PBEsol": 68.82}, {"member": "bare NiAl(110)", "note": "3d5/2 of Br, bonded to Al and 2 Ni of the surface; its sort is unchecked against measurements", "r²SCAN": 69.27, "RPBE": 69.34, "PBEsol": 69.34}, {"member": "bare RuAl(110)", "note": "3d5/2 of Br, bonded to 2 Ru of the surface; its sort is unchecked against measurements", "r²SCAN": 69.0, "RPBE": 69.09, "PBEsol": 69.11}], "agreement": {"margin": 0.1, "all methods": {"on_each_member's_sign": {"agree": 5, "disagree": 0}, "on_each_pair's_order": {"agree": 9, "disagree": 0, "too_close_to_tell": 1}}, "RPBE against r²SCAN": {"on_each_member's_sign": {"agree": 5, "disagree": 0}, "on_each_pair's_order": {"agree": 9, "disagree": 0, "too_close_to_tell": 1}, "mean_difference": 0.072, "mean_absolute_difference_as_percent_of_the_mean_size": 0.1, "mean_absolute_difference_in_changes_between_members_as_percent_of_their_mean_size": 4.8}, "PBEsol against r²SCAN": {"on_each_member's_sign": {"agree": 5, "disagree": 0}, "on_each_pair's_order": {"agree": 9, "disagree": 0, "too_close_to_tell": 1}, "mean_difference": 0.074, "mean_absolute_difference_as_percent_of_the_mean_size": 0.1, "mean_absolute_difference_in_changes_between_members_as_percent_of_their_mean_size": 10.8}}}, {"quantity": "shift from free Br2's Br bonded to Br, in eV", "methods_and_checks": ["Plane-wave PAW DFT in VASP 6.6.1, as the difference of total energies with and without a core hole, corrected on a surface for the hole's periodic images. Each functional takes the same structure, which r²SCAN+rVV10 in our DFT code relaxed, mostly from a learned potential's proposal. Each element's binding energies are tied to one measured line, so the functionals' agreement on their size shows little, and it's their changes between members that test them. The runs have a frozen core, and on our test molecules r²SCAN's 2p shifts of Al, Si, P and S were on average 6 to 7% larger than all-electron PySCF's, by up to 0.6 eV, and some metals' were off by as large a share or more. A small shift whose initial- and final-state parts nearly cancel can be off by a larger one. A member with unlike atoms of an element gives the sort that its note names. Unless the quantity names an element, that atom can be of another element from one member to the next, as the one that binds comes first. Outside metals each face has its own zero, its vacuum level, so a change of binding energy between faces includes that of their potentials, and spectra wouldn't show it as it stands. Members can differ in their site and coverage, and their own records have the known errors."], "members": [{"member": "bare C54-TiSi₂(001)", "note": "3d5/2 of Br, bonded to Ti of the surface; counted from free Br2's Br bonded to Br; its sort is unchecked against measurements", "r²SCAN": -5.27, "RPBE": -5.22, "PBEsol": -5.1}, {"member": "bare CoSi₂(111), ending in a Si–Co–Si trilayer", "note": "3d5/2 of Br, bonded to Si and Co of the surface; counted from free Br2's Br bonded to Br; its sort is unchecked against measurements", "r²SCAN": -3.24, "RPBE": -3.32, "PBEsol": -3.24}, {"member": "bare NiSi(010), in the setting Pnma, whose b is the shortest axis", "note": "3d5/2 of Br, bonded to Si of the surface; counted from free Br2's Br bonded to Br; its sort is unchecked against measurements", "r²SCAN": -3.96, "RPBE": -4.01, "PBEsol": -3.91}, {"member": "bare NiAl(110)", "note": "3d5/2 of Br, bonded to Al and 2 Ni of the surface; counted from free Br2's Br bonded to Br; its sort is unchecked against measurements", "r²SCAN": -3.38, "RPBE": -3.44, "PBEsol": -3.32}, {"member": "bare RuAl(110)", "note": "3d5/2 of Br, bonded to 2 Ru of the surface; counted from free Br2's Br bonded to Br; its sort is unchecked against measurements", "r²SCAN": -3.73, "RPBE": -3.72, "PBEsol": -3.56}], "agreement": {"margin": 0.1, "all methods": {"on_each_member's_sign": {"agree": 5, "disagree": 0}, "on_each_pair's_order": {"agree": 9, "disagree": 0, "too_close_to_tell": 1}}, "RPBE against r²SCAN": {"on_each_member's_sign": {"agree": 5, "disagree": 0}, "on_each_pair's_order": {"agree": 10, "disagree": 0}, "mean_difference": -0.026, "mean_absolute_difference_as_percent_of_the_mean_size": 1.3, "mean_absolute_difference_in_changes_between_members_as_percent_of_their_mean_size": 7.1}, "PBEsol against r²SCAN": {"on_each_member's_sign": {"agree": 5, "disagree": 0}, "on_each_pair's_order": {"agree": 9, "disagree": 0, "too_close_to_tell": 1}, "mean_difference": 0.09, "mean_absolute_difference_as_percent_of_the_mean_size": 2.3, "mean_absolute_difference_in_changes_between_members_as_percent_of_their_mean_size": 9.9}}}, {"quantity": "shift from the substrate's own line, of a surface atom that the species has changed, in eV", "methods_and_checks": ["Plane-wave PAW DFT in VASP 6.6.1, as the difference of total energies with and without a core hole, corrected on a surface for the hole's periodic images. Each functional takes the same structure, which r²SCAN+rVV10 in our DFT code relaxed, mostly from a learned potential's proposal. Each element's binding energies are tied to one measured line, so the functionals' agreement on their size shows little, and it's their changes between members that test them. The runs have a frozen core, and on our test molecules r²SCAN's 2p shifts of Al, Si, P and S were on average 6 to 7% larger than all-electron PySCF's, by up to 0.6 eV, and some metals' were off by as large a share or more. A small shift whose initial- and final-state parts nearly cancel can be off by a larger one. A member with unlike atoms of an element gives the sort that its note names. Unless the quantity names an element, that atom can be of another element from one member to the next, as the one that binds comes first. Outside metals each face has its own zero, its vacuum level, so a change of binding energy between faces includes that of their potentials, and spectra wouldn't show it as it stands. Members can differ in their site and coverage, and their own records have the known errors."], "members": [{"member": "bare C54-TiSi₂(001)", "note": "2p3/2 of surface Ti bonded to 8 Si, and to Br of the species; its sort is unchecked against measurements", "r²SCAN": 0.89, "RPBE": 0.82, "PBEsol": 0.82}, {"member": "bare CoSi₂(111), ending in a Si–Co–Si trilayer", "note": "2p3/2 of surface Co bonded to 7 Si, and to Br of the species; its sort is unchecked against measurements", "r²SCAN": -0.31, "RPBE": -0.31, "PBEsol": -0.29}, {"member": "bare NiSi(010), in the setting Pnma, whose b is the shortest axis", "note": "2p3/2 of surface Si bonded to 4 Ni and Si, and to Br of the species; its sort is unchecked against measurements", "r²SCAN": 0.2, "RPBE": 0.14, "PBEsol": 0.17}, {"member": "bare NiAl(110)", "note": "2p3/2 of surface Ni bonded to 6 Al and 4 Ni, and to Br of the species; its sort is unchecked against measurements", "r²SCAN": -0.34, "RPBE": -0.34, "PBEsol": -0.34}, {"member": "bare RuAl(110)", "note": "3d5/2 of surface Ru bonded to 6 Al and 4 Ru, and to Br of the species; its sort is unchecked against measurements", "r²SCAN": 0.08, "RPBE": 0.06, "PBEsol": 0.08}], "agreement": {"margin": 0.1, "all methods": {"on_each_member's_sign": {"agree": 4, "disagree": 0, "too_close_to_tell": 1}, "on_each_pair's_order": {"agree": 8, "disagree": 0, "too_close_to_tell": 2}}, "RPBE against r²SCAN": {"on_each_member's_sign": {"agree": 4, "disagree": 0, "too_close_to_tell": 1}, "on_each_pair's_order": {"agree": 8, "disagree": 0, "too_close_to_tell": 2}, "mean_difference": -0.03, "mean_absolute_difference_as_percent_of_the_mean_size": 8.2, "mean_absolute_difference_in_changes_between_members_as_percent_of_their_mean_size": 6.7}, "PBEsol against r²SCAN": {"on_each_member's_sign": {"agree": 4, "disagree": 0, "too_close_to_tell": 1}, "on_each_pair's_order": {"agree": 8, "disagree": 0, "too_close_to_tell": 2}, "mean_difference": -0.016, "mean_absolute_difference_as_percent_of_the_mean_size": 6.6, "mean_absolute_difference_in_changes_between_members_as_percent_of_their_mean_size": 7.1}}}]}